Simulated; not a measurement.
{"formula": "Ag3AuSeS", "space_group": "I2_13", "property": "point defect", "of": {"defect": "Ag on Au's site"}, "method": {"name": "DD-RSH-CAM supercell at one k-point, with the atoms held where r²SCAN left them after a search in PBEsol, and corrected for its size", "program": "VASP 6.6.1, with our DFT code for the band gap and the permittivities, and pydefect 0.10.1 for the correction"}, "notes": ["Charges from +2 to −2 were calculated, in a supercell of 48 atoms whose images lie 9.9 Å apart. There, at one mean-value k-point, away from Γ, VASP relaxed 13 defect structures with PBEsol, and then, with r²SCAN, the best at each charge that the defect held. A relaxation stops, often at its first step in the second functional, once it is predicted to gain under 4 meV more in the first or 8 meV in the second, and that gain is counted. One that runs out of steps may have up to 50 meV left. The size correction (after Kumagai and Oba) uses a static permittivity of 21, from our DFT code's perturbation theory with r²SCAN. That functional gives this crystal a direct gap of only 0.49 eV, so the permittivity is a rough one, from a coarse k-mesh that avoids the points of high symmetry.", "Where Ag has a partly filled d or f shell, its levels are less sure, since its structures and spins come from semilocal functionals, and a hybrid too can misplace such a shell.", "An electron that might trap itself beside it wasn't sought. Only the nearest neighbours are listed, so longer bonds may be left out.", "The remaining notes are on the crystal's structure and ground state.", "r²SCAN puts Cu's and Ag's filled d levels too high, so such a compound's gap is typically 0.6 to 1.1 eV too narrow, and can close."], "caution": "Some of these results are doubtful; see the notes after them.", "structure": {"cell": {"a": 9.905}, "sites": [["Ag", "12b", 0.3694, 0, 0.25], ["Ag", "12b", 0.8633, 0, 0.25], ["Au", "8a", 0.1245, 0.1245, 0.1245], ["Se", "8a", 0.4808, 0.4808, 0.4808], ["S", "8a", 0.2622, 0.2622, 0.2622]], "relaxed_in": "r²SCAN", "starting_structure": "a calculated one from the Materials Project"}, "values": {"host_band_gap_eV": 1.04, "stable_charges": [0], "transition_levels": []}, "ground_state": {"method": "r²SCAN", "program": "our DFT code", "energy_above_hull_meV_per_atom": 5, "magnetic_order": "none"}, "notes_on_the_results": {"notes": ["Those differ slightly, which adds to the error of any difference between the runs, and can by itself fail a check.", "VASP then ran DD-RSH-CAM on one of the defect's structures and on the perfect cell, with the atoms held. Those are the states that were stable in r²SCAN or might become so, with any other spin that lay lowest in PBEsol but that neither of the two could hold, and the hybrid hasn't tested any other charge. The valence-band top is the perfect cell's highest level, moved by r²SCAN's step from its k-point to the true top, and the gap of 1.0 eV is DD-RSH-CAM's by our DFT code. These values leave out spin–orbit coupling, which widens the ground state's gap by 0.02 eV. DD-RSH-CAM's share of exact exchange falls from 100% at short range to 8% at long range, which is the inverse of the crystal's electronic permittivity, and is half way between at 0.4 Å. Where a band edge is made of d levels whose shell isn't full, DD-RSH-CAM's gap can be far too wide: by 1 to 3 eV in the monoxides from MnO to NiO (Liu et al., 2020, J. Phys.: Condens. Matter 32, 015502). In our tests it is 0.7 eV too wide in TiO₂, whose shell is empty, and in LiCoO₂, whose cobalt has no moment, it is 6.5 eV where HSE06 gives 4.2.", "The defect is neutral at every Fermi level, with no level found in the gap. No positive state was found to be stable in the gap. No negative state was found to be stable in the gap.", "Counting from the valence-band top, the study from r²SCAN's energies, in HSE06's gap of 1.0 eV, has no level in the gap.", "At a charge of 0, it has 1 S at 2.43 Å and 1 Se at 2.52 Å, where Au had 1 S at 2.36 Å and 1 Se at 2.47 Å."], "on_the_method": {"known_error": "This sort of defect wasn't checked systematically, but donors' levels deeper than 0.1 eV were 0.4 eV from measured ones on average, and anion vacancies' 0.2 eV."}}, "run_times": {"this_property": ["Our DFT code, r²SCAN DFPT permittivity and Born charges with their ground state (24 atoms, 5×5×5 k-mesh, further k-points of its own for the field's response): 10 min on 16 vCPUs (Intel Xeon).", "Our DFT code, RPA@r²SCAN dielectric matrix at one q-point with its ground state (24 atoms, 1 k-point, 2,027 empty bands, 150 eV screening cutoff): 39 s on 16 vCPUs (AMD EPYC).", "Our DFT code, DD-RSH-CAM single point (24 atoms, 32 k-points): 5.3 min on 16 vCPUs (Intel Xeon).", "Our DFT code, DD-RSH-CAM's screened stand-in single point with band energies (24 atoms, 32 k-points, bands at 1 k-point): 3.5 min on 32 vCPUs (Intel Xeon).", "Our DFT code, HSE06 single point with band energies (24 atoms, 32 k-points, bands at 1 k-point): 2.5 min on 32 vCPUs (Intel Xeon).", "Our DFT code, r²SCAN single point with band energies (24 atoms, 32 k-points, bands at 4 k-points): 40 s on 4 vCPUs (Intel Xeon).", "Our DFT code, r²SCAN DFPT permittivity and Born charges with their ground state (24 atoms, 3×3×3 k-mesh): 20 min on 16 vCPUs (Intel Xeon).", "Our DFT code, r²SCAN DFPT Γ-point phonons with their ground state (24 atoms, 3×3×3 k-mesh): 68 min on 16 vCPUs (AMD EPYC).", "pydefect, finite-size charge corrections, 11 runs: 2 to 3 s each on 4 vCPUs (AMD EPYC), summing to 23 s.", "Its runs, timed or not, include those on the perfect crystal, and the semilocal search for the defect's structures."]}}